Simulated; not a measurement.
{"formula": "HfTaSn", "space_group": "I4/mmm", "property": "surface energy and work function", "of": {"face": "(1 0 1)", "terminations": ["half a plane of Sn, with Ta at 0.55 Å beneath it as cut", "half a plane of Sn, with Hf at 0.75 Å beneath it as cut"]}, "method": {"name": "r²SCAN on a slab", "program": "dft", "known_error": "In our r²SCAN tests, work functions were 0.2 eV too low on average and up to 0.7 (37 faces of 16 crystals), and five elements' mean surface energies within 21% of measurement; compounds' are untested."}, "notes": ["The surface stress is rough: in our test on one face of a metal, it went from 0.8 to 1.9 N/m with the mesh and the thickness.", "The cut leaves half of one plane on each side, and a face that ends in a whole plane can have very different values.", "The slab's two sides differ, so its energy and stress are their means, and any pair of numbers is in the order of the terminations.", "The slab is bare and stoichiometric. A learned potential (PET-OMat) chose its cut and starting positions, from which r²SCAN relaxed it, with its middle held. A reconstruction may have been missed, and no other thickness was tried.", "The values leave out spin–orbit coupling."], "values": {"mean_surface_energy_J_per_m2": 2.2, "work_function_eV": [4.57, 4.23], "mean_tensile_surface_stress_averaged_over_directions_N_per_m": 2.1, "outer_atoms_move_out_from_slab_middle_A": [{"Sn": 0.06}, {"Sn": -0.08}]}, "structure": {"cell": {"a": 4.055, "c": 15.171}, "sites": [["Hf", "4e", 0, 0, 0.1679], ["Ta", "4c", 0, 0.5, 0], ["Sn", "4e", 0, 0, 0.3604]], "relaxed_in": "r²SCAN", "starting_structure": "a calculated one from the Alexandria database", "slab": {"atoms": 48, "thickness_A": 15.7, "surface_cell": {"a": 8.11, "b": 8.11, "gamma": 104.5}}}, "ground_state": {"method": "r²SCAN", "program": "dft", "energy_above_hull_meV_per_atom": 11, "magnetic_order": "none"}, "notes_on_the_results": {"notes": ["The cut breaks 14.1 Hf–Sn (2.90 to 2.92 Å), 9.4 Ta–Sn (2.93 Å), 6.3 Hf–Hf (3.80 Å), 6.3 Hf–Ta (3.26 Å) and 6.3 Ta–Ta (2.87 Å) bonds per nm², for the two new faces together.", "Another cut of this face gives 2.24 J/m², as the mean of its two sides.", "Another cut of this face gives 2.19 J/m²."]}, "run_times": {"this_property": ["The learned potential PET-OMat, first guess at the structure, which DFT may not use (6 atoms): 9 s on 4 vCPUs (AMD EPYC).", "The learned potential PET-OMat, screening and relaxations of candidate slabs, 3 runs (at most 112 atoms): from 42 s (1 face) to 3.0 min (12 faces) on 16 vCPUs, summing to 4.5 min.", "r²SCAN relaxation in a fixed cell, 6 runs (cell with vacuum): from 12 s (12 atoms, 81 k-points, 5 steps) to 3.8 min (48 atoms, 25 k-points, 6 steps) on 16 vCPUs, summing to 13 min.", "r²SCAN single point, 4 runs: from 53 s (12 atoms, 196 k-points, cell with vacuum) to 2.4 min (6 atoms, 1,666 k-points) on 4 vCPUs (Intel Xeon), summing to 6.7 min.", "r²SCAN single point, 6 runs: from 99 s (12 atoms, 833 k-points) to 5.3 min (48 atoms, 49 k-points, cell with vacuum) on 16 vCPUs (Intel Xeon), summing to 18 min.", "Together these used 10 vCPU-hours.", "These runs were for 6 cuts of its faces together."]}}